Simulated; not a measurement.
{"formula": "Cu4TiSe4", "space_group": "I-42m", "property": "surface energy and band edges", "of": {"face": "(1 0 1)", "terminations": ["Cu, with Se at 0.63 Å, Cu at 1.27 Å, Se at 1.89 Å and CuTi at 2.51 Å beneath it as cut", "Se, with Cu at 0.64 Å, Se at 1.26 Å and CuTi at 1.88 Å beneath it as cut"]}, "method": {"name": "r²SCAN on a slab", "program": "dft"}, "notes": ["The slab's two sides differ, so its energy and stress are their means, and any pair of numbers is in the order of the terminations.", "The slab is bare and stoichiometric. A learned potential (PET-OMat) chose its cut.", "The remaining notes are on the crystal's structure and ground state.", "r²SCAN puts Cu's and Ag's filled d levels too high, so such a compound's gap is typically 0.6 to 1.1 eV too narrow, and can close."], "caution": "Some of these results are doubtful; see the notes after them.", "values": {"mean_surface_energy_J_per_m2": null, "ionisation_energy_eV": null, "electron_affinity_eV": null}, "structure": {"cell": {"a": 5.627, "c": 11.209}, "sites": [["Cu", "4c", 0, 0.5, 0], ["Cu", "4e", 0, 0, 0.2472], ["Ti", "2a", 0, 0, 0], ["Se", "8i", 0.2506, 0.2506, 0.375]], "relaxed_in": "r²SCAN", "starting_structure": "a calculated one, made by putting other elements into a structure from the Materials Project or the Crystallography Open Database and relaxing it with the learned potential PET-OMat", "slab": {"atoms": 36, "thickness_A": 20.1, "surface_cell": {"a": 5.63, "b": 6.87, "gamma": 114.2}}}, "ground_state": {"method": "r²SCAN", "program": "dft", "energy_above_hull_meV_per_atom": 0, "magnetic_order": "none"}, "notes_on_the_results": {"notes": ["As cut, the slab has an electric field inside, from a polar cut or from charge that passes between its sides, and it wasn't relaxed. Another termination of this face needn't have one. Such a field tilts a slab's levels, and makes its energy depend on its thickness. So its figures are unreliable, and none is given as a value.", "The cut breaks 11.3 Cu–Se (2.43 to 2.46 Å) bonds per nm², besides 2.8 Cu–Ti (2.81 Å) contacts, for the two new faces together."], "on_the_method": {"known_error": "None applies, since it gives no value."}}, "run_times": {"this_property": ["The learned potential PET-OMat, first guess at the structure, which DFT may not use (9 atoms): 11 s on 4 vCPUs (Intel Xeon).", "The learned potential PET-OMat, screening and relaxations of candidate slabs, 3 runs (at most 128 atoms): from 44 s (1 face) to 6.4 min (13 faces) on 16 vCPUs (AMD EPYC), summing to 8.6 min.", "r²SCAN single point, 12 runs (cell with vacuum): from 17 s (36 atoms, 9 k-points) to 2.8 min (36 atoms, 80 k-points) on 16 vCPUs (Intel Xeon), summing to 15 min.", "r²SCAN single point, 11 runs: from 25 s (9 atoms, 80 k-points) to 6.1 min (9 atoms, 1,040 k-points) on 4 vCPUs (Intel Xeon), summing to 15 min.", "r²SCAN relaxation in a fixed cell, 8 runs (cell with vacuum): from 18 s (36 atoms, 9 k-points, 2 steps) to 2.4 min (72 atoms, 6 k-points, 5 steps) on 16 vCPUs (Intel Xeon), summing to 9.9 min.", "r²SCAN single point with band energies, 4 runs (cell with vacuum): from 41 s (36 atoms, 16 k-points, bands at 17 k-points) to 4.8 min (72 atoms, 6 k-points, bands at 17 k-points) on 16 vCPUs (Intel Xeon), summing to 11 min.", "r²SCAN single point with band energies (9 atoms, 75 k-points, bands at 1 k-point): 16 s on 4 vCPUs (Intel Xeon).", "HSE06 single point with band energies (9 atoms, 75 k-points, bands at 6 k-points): 43 s on 16 vCPUs (Intel Xeon).", "HSE06 single point, 4 runs (cell with vacuum): from 1.7 min (27 atoms, 9 k-points) to 4.7 min (36 atoms, 9 k-points) on 16 vCPUs (Intel Xeon), summing to 12 min.", "Together these used 16 vCPU-hours.", "These runs were for 5 cuts of its faces together."]}}